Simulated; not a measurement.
{"film": "amorphous SnO₂", "gas": "O₂", "method": "Plane-wave PAW DFT in VASP 6.6.1, at Γ, in fixed periodic cells with one neutral molecule or atom of the gas. The learned potential PET-MAD-S 1.6, with D3, proposed the sites and paths, and chose the optimiser's steps. It knows no spin, so it was shown N₂ in place of O₂. The search can therefore miss places where O₂ takes an electron from the film or reacts with it. Any structure here was then relaxed on r²SCAN+rVV10's own forces, with a cutoff of 400 eV and VASP's standard PAW datasets for most non-metals. Those settings also gave the vibrations, and leave multiple bonds such as N₂'s about 1% too long. Energies are single points at those structures, with more accurate datasets and a cutoff of 600 eV, in r²SCAN+rVV10, rev-vdW-DF2, PBE0-D3(BJ) and r²SCAN. The last lacks long-range dispersion, and any of them may prefer another site or path than the first's. O₂ is held in its triplet. Energies have no zero-point or thermal term, unless they say so.", "cells": "The film is modelled by 6 periodic cells, with no surface, which were chosen from 8 for a low energy and a wide gap. First the learned potential PET-MAD-S 1.6 quenched them from the melt at a median of about 60 K/ps, with springs to keep hot anions from pairing. r²SCAN, in an earlier build of our DFT code, then aged each by keeping whichever of over 100 local disturbances lowered it, and r²SCAN+rVV10 relaxed it to zero stress. This case tried 5 of them, with their atoms relaxed again in VASP.", "check_against_measurements": "This case has no verdict of its own. r²SCAN+rVV10's medians, with zero-point energy, were compared with measurements by marks that were set beforehand. For He, Ne, H₂, O₂, Ar and N₂ in plain, melt-quenched amorphous SiO₂ they're 0.07 eV from silica glass's heats of solution on average, and five bind too strongly. That passes the mark of 0.1 eV, but is 64% of their mean size, so it shows little more than that they're small. SiO₂ of ordinary density that was built by bond switching does the same.", "known_errors": "These are in r²SCAN+rVV10, with percentages of the values' mean size. A case's cells scatter by 0.12 eV (33%) on average, as a standard deviation, so a median of five is itself rough. In cells of 22 films, nearly all of light elements, eight k-points, relaxing at the final settings, or single points in a second code (our DFT code) each moved the value by at most 0.006 eV (under 2%) on average, as did eight copies of the cell with one molecule, in the learned potential. A harder search from another seed found a site more than 0.05 eV lower in 1 of 30 cells, by 0.38 eV (57% of that one).", "film_alone": {"atoms_in_a_cell": {"O": 70, "Sn": 35}, "density_g_per_cm3": 6.69, "median_gap_at_Γ_eV": {"r²SCAN+rVV10": 1.2, "rev-vdW-DF2": 0.68, "PBE0-D3(BJ)": 2.98, "r²SCAN": 1.22}}, "definitions": "A cell's energy of solution is that of moving one molecule or atom from the vacuum to the lowest site found in that cell, and is negative where it binds. The gas has to stay whole, with no new covalent bond, though it may bind to a metal's ion, and H₂O, NH₃, HF and H₂ to any cation. The potential relaxed it from dozens of starts in each cell, and r²SCAN+rVV10 from the lowest few of those. A real film also has rare sites that cells so small lack, which could hold the first of a gas more tightly. The gas's vibrations are harmonic, with the film held. One whose force constant is negative or under 0.05 eV/Å² is listed as soft, and is raised to that wherever it's used. The film's strain energy is that of its atoms as they stand, with the gas taken away, minus the relaxed film's. Two of the film's atoms count as bonded up to 0.33 Å beyond their covalent radii's sum, but not a metal to a metal, Si or Ge, nor two cations that only share an edge. A bond is listed as broken or made only if their distance also changes by more than 0.5 Å.", "cells_with_a_value": 5, "free_gas_in_r²SCAN+rVV10": {"bonds_Å": [1.224], "wavenumbers_per_cm": [1640]}, "median_energy_of_solution_eV": {"r²SCAN+rVV10": 0.99, "rev-vdW-DF2": 1.38, "PBE0-D3(BJ)": 1.25, "r²SCAN": 1.34}, "methods_with_dispersion_agree": {"on_the_sign": true, "spread_eV": 0.39, "as_a_percent_of_r²SCAN+rVV10's": 39}, "r²SCAN+rVV10's_median_with_the_gas's_zero-point_energy_eV": 1.05, "by_cell": {"cell 1": {"energy_above_the_free_gas_eV": {"r²SCAN+rVV10": 0.99, "rev-vdW-DF2": 1.38, "PBE0-D3(BJ)": 1.25, "r²SCAN": 1.34}, "r²SCAN+rVV10": {"zero-point_energy_above_the_free_gas's_eV": 0.06, "gas's_wavenumbers_per_cm": [140, 150, 170, 310, 380, 1400], "gas's_bonds_Å": [1.247], "nearest_contacts_Å": "O···O 2.34, O···Sn 2.42, O···O 2.44, O···Sn 2.49, O···O 2.50, O···O 2.69", "gas's_Bader_charge": -0.2, "gas's_share_of_its_free_spin": 0.87, "from_its_centre_to_the_untouched_film's_nearest_atom_Å": 1.28, "film's_largest_move_Å": "O 1.04", "film's_strain_energy_eV": 0.5, "part_of_that_which_stays_once_the_film_is_relaxed_without_the_gas_eV": 0.04, "film's_bonds_changed": {"made": {"Sn–O": 1}}, "gas's_atoms_from_its_centre_Å": "O 0.29 0.44 -0.33; O -0.29 -0.44 0.33", "film's_atoms_within_4_Å_of_that_centre": "O -1.82 1.43 -0.09; O 1.30 -1.58 -1.25; O 2.55 -0.14 0.56; Sn 1.67 -1.92 0.75; Sn -2.68 -0.37 -0.01; O 0.73 2.32 1.54; Sn -0.54 3.10 0.22; O -0.86 0.35 3.06; O 0.46 -2.11 2.37; O 0.18 -3.35 0.15; O -2.43 -2.33 0.45; O -1.39 0.55 -3.10; O 0.96 3.10 -1.17; O 1.40 1.02 -3.01; Sn 2.74 1.64 1.37; Sn 2.35 -0.83 -2.81; Sn 0.26 -3.21 -1.94; O 1.94 0.84 3.12; O -3.28 0.11 1.89; O -3.28 -1.08 -1.80"}}, "cell 2": {"energy_above_the_free_gas_eV": {"r²SCAN+rVV10": 1.62, "rev-vdW-DF2": 1.82, "PBE0-D3(BJ)": 1.93, "r²SCAN": 2.0}, "r²SCAN+rVV10": {"zero-point_energy_above_the_free_gas's_eV": 0.07, "gas's_wavenumbers_per_cm": [140, 220, 240, 270, 290, 1560], "gas's_bonds_Å": [1.227], "nearest_contacts_Å": "O···O 2.38, O···O 2.41, O···O 2.42, O···O 2.55, O···O 2.57, O···O 2.58", "gas's_Bader_charge": -0.16, "gas's_share_of_its_free_spin": 0.92, "from_its_centre_to_the_untouched_film's_nearest_atom_Å": 1.83, "film's_largest_move_Å": "O 0.57", "film's_strain_energy_eV": 0.64, "film's_bonds_changed": "none", "gas's_atoms_from_its_centre_Å": "O 0.40 0.46 0.10; O -0.40 -0.46 -0.10", "film's_atoms_within_4_Å_of_that_centre": "O 1.29 -1.02 -1.74; O -1.97 1.45 0.76; O 1.00 -1.94 1.47; O 1.66 0.74 2.09; O 0.19 2.08 -1.86; O -2.11 0.03 -2.01; O -2.34 -1.69 0.63; O -1.21 -0.17 2.72; Sn -0.92 -2.06 2.03; O 0.30 2.78 1.22; Sn 2.01 -2.30 -0.46; Sn 2.00 0.79 -2.22; Sn -3.08 0.17 -0.18; Sn -1.15 2.98 -0.17; Sn 0.07 1.52 2.93; O 2.80 1.68 -0.60; O 0.09 -3.43 -0.47; O 3.42 -1.09 0.61; Sn 2.56 -0.98 2.44; Sn -1.36 1.67 -3.16"}}, "cell 3": {"energy_above_the_free_gas_eV": {"r²SCAN+rVV10": 0.62, "rev-vdW-DF2": 0.76, "PBE0-D3(BJ)": 0.97, "r²SCAN": 1.0}, "r²SCAN+rVV10": {"zero-point_energy_above_the_free_gas's_eV": 0.05, "gas's_wavenumbers_per_cm": [120, 150, 200, 230, 250, 1580], "gas's_bonds_Å": [1.228], "nearest_contacts_Å": "O···O 2.39, O···O 2.55, O···O 2.63, O···O 2.64, O···O 2.68, O···O 2.69", "gas's_Bader_charge": -0.1, "gas's_share_of_its_free_spin": 0.95, "from_its_centre_to_the_untouched_film's_nearest_atom_Å": 2.3, "film's_largest_move_Å": "O 0.46", "film's_strain_energy_eV": 0.23, "film's_bonds_changed": "none", "gas's_atoms_from_its_centre_Å": "O -0.34 0.14 0.49; O 0.34 -0.14 -0.49", "film's_atoms_within_4_Å_of_that_centre": "O -2.02 0.08 -1.43; O 0.86 -2.40 0.14; O 1.31 2.27 0.49; O 1.70 -0.55 1.99; Sn -1.52 2.11 -1.30; O 0.42 2.22 -1.92; O 2.76 0.90 -0.95; Sn -1.56 -1.94 -1.94; O -1.40 -1.80 2.24; O -1.39 2.84 0.55; Sn 2.77 1.11 1.21; O -1.01 0.73 2.97; O 0.40 -2.23 -2.35; Sn -2.70 -0.39 2.39; O -1.73 -3.24 -0.33; O 1.34 0.09 -3.45; Sn 2.12 -2.57 1.66; Sn 0.79 0.16 3.71; O -3.87 -0.53 0.45; Sn 2.34 2.87 -1.36; O 1.95 1.78 2.99"}}, "cell 4": {"energy_above_the_free_gas_eV": {"r²SCAN+rVV10": 1.66, "rev-vdW-DF2": 1.88, "PBE0-D3(BJ)": 2.03, "r²SCAN": 2.03}, "r²SCAN+rVV10": {"zero-point_energy_above_the_free_gas's_eV": 0.07, "gas's_wavenumbers_per_cm": [110, 170, 230, 320, 390, 1470], "gas's_bonds_Å": [1.238], "nearest_contacts_Å": "O···O 2.27, O···O 2.27, O···Sn 2.28, O···O 2.37, O···O 2.48, O···O 2.50", "gas's_Bader_charge": -0.22, "gas's_share_of_its_free_spin": 0.88, "from_its_centre_to_the_untouched_film's_nearest_atom_Å": 2.16, "film's_largest_move_Å": "O 0.37", "film's_strain_energy_eV": 0.68, "film's_bonds_changed": "none", "gas's_atoms_from_its_centre_Å": "O 0.23 0.33 -0.47; O -0.23 -0.33 0.47", "film's_atoms_within_4_Å_of_that_centre": "O -1.43 -0.44 -1.99; O 1.55 1.90 0.48; Sn 1.05 -2.16 0.90; O -2.39 -0.10 1.14; O 1.73 -0.63 1.95; O 2.40 -1.20 -0.37; O 0.22 -2.76 -0.85; O 1.13 1.40 -2.55; Sn 2.99 0.53 0.77; Sn -0.94 1.47 -2.61; O -0.41 2.89 -1.25; Sn -3.08 -0.26 -0.77; O -1.23 2.83 1.28; Sn -1.82 1.34 2.53; O -0.66 -2.66 1.99; O 0.18 1.69 3.07; O -2.69 1.67 -1.52; O -2.55 -2.36 -0.65; Sn -1.29 -2.43 -2.36; Sn 0.74 3.20 1.72; Sn 1.83 2.96 -1.42; O 1.69 -1.16 -3.31; Sn -2.58 -1.89 2.35"}}, "cell 5": {"energy_above_the_free_gas_eV": {"r²SCAN+rVV10": -0.18, "rev-vdW-DF2": 0.01, "PBE0-D3(BJ)": -0.01, "r²SCAN": 0.15}, "r²SCAN+rVV10": {"zero-point_energy_above_the_free_gas's_eV": 0.04, "gas's_wavenumbers_per_cm": [60, 80, 100, 180, 190, 1620], "gas's_bonds_Å": [1.225], "nearest_contacts_Å": "O···O 2.63, O···O 2.72, O···O 2.72, O···O 2.79, O···O 2.97, O···O 2.98", "gas's_Bader_charge": -0.06, "gas's_share_of_its_free_spin": 0.98, "from_its_centre_to_the_untouched_film's_nearest_atom_Å": 2.67, "film's_largest_move_Å": "O 0.10", "film's_strain_energy_eV": 0.04, "film's_bonds_changed": "none", "gas's_atoms_from_its_centre_Å": "O 0.16 -0.40 0.43; O -0.16 0.40 -0.43", "film's_atoms_within_4_Å_of_that_centre": "O -0.38 2.42 1.25; O 1.84 -1.36 -1.58; O -1.49 -1.53 -1.81; O -1.61 0.21 2.41; O 0.02 -3.22 -0.72; O 1.86 1.83 -2.08; O 2.97 1.61 0.55; O 1.59 1.41 2.72; O 2.65 -1.61 1.54; Sn 1.55 2.86 1.23; Sn 0.27 -2.37 -2.56; Sn -2.04 -2.96 -0.36; O -0.65 1.68 -3.18; Sn -0.29 1.37 3.39; O -1.77 -2.87 1.63; O -3.38 0.45 -1.73; Sn 2.44 0.04 -3.00; Sn -1.39 -1.64 3.25; O 0.66 -0.74 -3.77; Sn 2.99 -2.48 -0.30; Sn 0.36 3.20 -2.36"}}}, "run_times": ["r²SCAN+rVV10 relaxation and vibrations of the free gas, in VASP (2 atoms): 442 s on 16 vCPUs (AMD EPYC).", "single points in r²SCAN+rVV10, then rev-vdW-DF2, then r²SCAN, then PBE0-D3(BJ), in VASP, 16 runs (2 to 107 atoms): 340 to 21,654 s each on 16 vCPUs (AMD EPYC, Intel Xeon).", "r²SCAN+rVV10 relaxation of the film alone, in VASP, 14 runs (105 atoms): 371 to 2,879 s each on 16 vCPUs (AMD EPYC, Intel Xeon).", "the search for sites and paths with the learned potential PET-MAD-S 1.6, 5 runs (107 atoms): 3,517 to 11,018 s each on 16 vCPUs (AMD EPYC).", "r²SCAN+rVV10 relaxation of the gas at a site, in VASP, 12 runs (107 atoms): 1,242 to 3,859 s each on 16 vCPUs (AMD EPYC, Intel Xeon).", "r²SCAN+rVV10 search for the saddle at a top, in VASP, 28 runs (107 atoms): 1,653 to 17,974 s each on 16 vCPUs (AMD EPYC, Intel Xeon).", "r²SCAN+rVV10 relaxations from both sides of the highest top, in VASP, 5 runs (107 atoms): 4,609 to 12,537 s each on 16 vCPUs (AMD EPYC).", "single points in r²SCAN+rVV10, in VASP, 10 runs (105 atoms): 545 to 1,278 s each on 16 vCPUs (AMD EPYC, Intel Xeon).", "r²SCAN+rVV10 vibrations of the gas in the held film, in VASP, 10 runs (107 atoms): 2,421 to 7,931 s each on 16 vCPUs (AMD EPYC, Intel Xeon)."]}